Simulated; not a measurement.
{"formula": "InNpSnCl6", "space_group": "P-31c", "property": "band gap", "method": {"name": "HSE06, without phonons or spin–orbit coupling", "program": "dft", "known_error": "We have no test on such magnets, and in our tests on four magnetic dioxides of actinides HSE06 missed the measured gap by 0.3 eV on average."}, "notes": ["Spin–orbit coupling, which is left out, splits a partly filled f shell, and may change this gap markedly.", "The remaining notes are on the crystal's structure and ground state.", "A partly filled 5f shell has several states in r²SCAN, and a calculation can end in one that is up to 0.1 eV per atom above the lowest, with another gap and another ranking of the magnetic orders.", "The ground state's moments on neptunium are the spins alone, without the orbital moments that spin–orbit coupling brings. The real moments on neptunium, and their order, may be quite different, or they may vanish.", "r²SCAN puts the filled 5f levels of neptunium too high and the empty ones too low, so the real gap may be much wider than r²SCAN's, as it was by 1.5 to 2 eV in our tests of three dioxides.", "r²SCAN+rVV10 can choose the wrong magnetic order, or give one to a crystal that really has none."], "caution": "The crystal's structure or ground state is in some doubt; see the notes after the results.", "structure": {"cell": {"a": 7.355, "c": 12.536}, "sites": [["In", "2b", 0, 0, 0], ["Np", "2c", "1/3", "2/3", 0.25], ["Sn", "2d", "2/3", "1/3", 0.25], ["Cl", "12i", 0.0087, 0.3701, 0.1289]], "relaxed_in": "r²SCAN+rVV10", "starting_structure": "a calculated one from the Alexandria database"}, "values": {"band_gap_eV": 3.46, "gap_type": "direct", "valence_top_at": "Γ", "conduction_bottom_at": "Γ", "least_direct_gap_eV": 3.46, "band_gap_with_spin_orbit_eV": null}, "ground_state": {"method": "r²SCAN+rVV10", "program": "dft", "energy_above_hull_meV_per_atom": 115, "band_gap_eV": 1.85, "band_gap_with_spin_orbit_eV": 1.7, "magnetic_order": "ferromagnetic", "kind_of_order_is_decided_in_this_method": false}, "notes_on_the_results": {"notes": ["Both edges belong to the majority spin.", "HSE06 with spin–orbit coupling isn't set up here for magnets. The change that the coupling makes in r²SCAN+rVV10 would leave a gap of 3.32 eV, but what it does to this partly filled shell there needn't hold in HSE06.", "The remaining notes are on the crystal's structure and ground state.", "The magnetic order is undecided, since the lowest states are too close to rank with confidence.", "A distortion to a lower symmetry strains the crystal by up to 0.7% and shifts atoms by up to 0.05 Å, which is averaged out in the structure that is given."]}, "run_times": {"this_property": ["HSE06 single point with band energies, with its SCF unconverged (18 atoms, 18 k-points, bands at 7 k-points, spin-polarised): 97 s on 32 vCPUs (Intel Xeon).", "HSE06 single point with band energies, 2 runs (18 atoms, 18 k-points, bands at 7 k-points, spin-polarised): 8.0 to 9.8 min each on 32 vCPUs (Intel Xeon).", "PBEsol+U single point, 3 runs (18 atoms, 4 k-points, spin-polarised): 24 s to 1.8 min each on 4 vCPUs (Intel Xeon), summing to 3.3 min.", "PBEsol+U search for the lowest filling of the orbitals (18 atoms, 4 k-points, spin-polarised, light settings): 5.0 min on 4 vCPUs (Intel Xeon).", "Together these used 11 vCPU-hours."]}}